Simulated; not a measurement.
{"formula": "HfSe2", "space_group": "P-3m1", "property": "infrared spectrum", "method": {"name": "r²SCAN+rVV10, from the harmonic vibrations at Γ and the Born charges, with the response to a field in r²SCAN", "program": "dft", "known_error": "In our tests of r²SCAN on 200 measured infrared and Raman lines of 41 crystals, half of the frequencies were within 1.6% and nine in ten within 7%, soft ones worst, but no intensity was compared with a measurement."}, "notes": ["By symmetry, the optical modes are A1g + Eg, seen in Raman spectra alone; and A2u + Eu, seen in infrared spectra alone.", "The lines are at their harmonic, transverse frequencies. Stability away from Γ wasn't calculated. Intensities are areas, averaged over directions and for a mole of the formula as it's written. A relative one has the largest as 100, and is null where symmetry forbids the line. Brackets give the direction of the field that is absorbed. Only the main shares of the kinetic energy are given. A line with no motion named may still stretch bonds.", "The values leave out spin–orbit coupling.", "The remaining notes are on the crystal's structure and ground state.", "With spin–orbit coupling a gap in r²SCAN+rVV10 is usually too narrow, so it needn't be nearer the real one than the gap without."], "caution": "The crystal's structure or ground state is in some doubt; see the notes after the results.", "values": {"infrared_active_lines": 2, "strongest_line_cm-1": 105, "its_intensity_km_per_mol": 1076, "total_intensity_km_per_mol": 1115, "highest_polar_longitudinal_frequency_cm-1": 231, "lines": [{"frequency_cm-1": 105, "symmetry": "Eu (⊥ c)", "relative_intensity": 100, "raman_active": false, "kinetic_energy": "Se 53%, Hf 47%", "motion": "stretches Hf–Se"}, {"frequency_cm-1": 153, "symmetry": "Eg", "relative_intensity": null, "raman_active": true, "kinetic_energy": "Se 100%"}, {"frequency_cm-1": 203, "symmetry": "A1g", "relative_intensity": null, "raman_active": true, "kinetic_energy": "Se 100%"}, {"frequency_cm-1": 221, "symmetry": "A2u (∥ c)", "relative_intensity": 4, "raman_active": false, "kinetic_energy": "Se 53%, Hf 47%", "motion": "stretches Hf–Se"}]}, "structure": {"cell": {"a": 3.752, "c": 6.207}, "sites": [["Hf", "1a", 0, 0, 0], ["Se", "2d", "1/3", "2/3", 0.2511]], "relaxed_in": "r²SCAN+rVV10", "starting_structure": "a calculated one from the Materials Project"}, "ground_state": {"method": "r²SCAN+rVV10", "program": "dft", "energy_above_hull_meV_per_atom": 0, "magnetic_order": "none"}, "notes_on_the_results": {"notes": ["The Born charges, as means over directions and each element's atoms, are 5.14 for Hf and −2.57 for Se.", "The remaining notes are on the crystal's structure and ground state.", "At its size, the gap in r²SCAN+rVV10 is typically 20 to 40% too narrow, by our tests, and can be under half the real one."]}, "run_times": {"this_property": ["r²SCAN+rVV10 finite-difference Γ-point phonons with their ground state (3 atoms, 243 k-points): 36 s on 4 vCPUs (AMD EPYC).", "r²SCAN DFPT permittivity and Born charges with their ground state (3 atoms, 243 k-points, 864-point k-mesh for the field's response in a reduced basis): 4.0 min on 4 vCPUs (Intel Xeon).", "Together these used 18 vCPU-minutes."]}}